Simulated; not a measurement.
{"property": "hyperfine couplings of a paramagnetic defect, as ESR and ENDOR would see them", "host": "wurtzite AlN", "formula": "AlN", "defect": "Se on a site of N", "symbol": "Se_N", "charge": 0, "spin_S": "1/2", "method": "Every coupling is calculated by DFT, and not measured, in the plane-wave PAW program VASP 6.6.1 (a patched build), with the tensors as in Szász, Hornos, Marsman and Gali (Phys. Rev. B 88, 075202). Each is under its method's name: the screened hybrid HSE06; DD-PBE0, an unscreened hybrid with a share of 1/ε∞ = 0.236 of exact exchange (with ε∞ from r²SCAN in our DFT code); the meta-GGA r²SCAN; or the GGA PBEsol. With less exact exchange a trapped carrier tends to spread further. The cell has 160 sites, on r²SCAN's lattice from our DFT code, with the Γ point alone, a cutoff of 400 eV and the PAW files Al_GW, N and Se_GW. The starting structure and the spin came from an earlier search over sites, shapes and spins, in r²SCAN and HSE06 in our DFT code. HSE06 relaxed it at that spin, aiming at forces under 0.05 eV/Å. Each method was then made self-consistent at that one structure and spin, from HSE06's orbitals. To show the one k-point's error, which is probably smaller in the hybrids, PBEsol was also run on a 2×2×2 Monkhorst–Pack mesh. The contact term includes VASP's perturbative term for the core's polarisation at N, which VASP finds with a GGA's potential in every method. It leaves out the frozen core's polarisation at Al and Se. The calculation is scalar-relativistic, with no spin–orbit coupling, and so has no g shift and no orbital term. It has no vibrations either. Nuclear spins, moments and abundances are from EasySpin's table, after Stone (IAEA INDC(NDS)-0658 and 0650).", "lab_check": "For nuclei other than transition-metal guests' own, the method passed its check against 73 measured couplings of 45 centres: HSE06's median error in a coupling's size was 7%, with 65 within 30%. DD-PBE0's was 7%, r²SCAN's 10% and PBEsol's 19%. HSE06's median error in 16 measured quadrupole couplings' sizes was 8%, and 58 of 71 centres had the point group of their source's model. Signs weren't checked, and many of the measured values were read from abstracts or from others' tables. Another 8 measured centres have no finished calculation.", "known_error": "In tests in HSE06 on a few centres, the largest coupling of the atom with the most spin changed by up to 7% in a cell twice as large (5 centres, in SiC, AlN, Si₃N₄ and HfO₂), by up to 3% with a higher cutoff and finer grids (9 centres), and by under 1% when relaxed further (10). In the first two of those tests, weaker couplings changed by up to 11% and 6%. All of those were at the Γ point. For five more centres in smaller cells of InGaZnO₄, In₂O₃ and ZnO, three of them at a mean-value point, the higher cutoff and finer grids changed none by over 4%. In narrower gaps the spin reaches further, and the errors are larger: for Se⁺ in Si, in PBEsol, 512 sites on a mesh changed the nearest Si's coupling by about 20%, and a weaker one by over a factor of two. Each PAW file was tested on a few small radicals or free ions, against all-electron X2C in PySCF in the same functional, with the coupling's operator by our own code. Each isotope below has VASP's error in a for the worst test with s-like spin, and for the worst with pure p or d spin, whose a comes from polarisation alone, where there was such a test. Those errors are percentages of the all-electron HSE06 value, and a positive one lies on the side away from zero. With p or d spin, much of r²SCAN's and PBEsol's difference from HSE06 in a is this error in the core's treatment, so b and the atoms' spins compare the functionals more fairly. The field gradients weren't tested in that way. Quadrupole couplings of B, Zn, Ga, Ge and In may be somewhat off. Searching 47 defects again, with three times the random moves, found a state that was over 0.1 eV lower at 5 of their 154 stable charges (3%), all in oxides.", "definitions": "Couplings are for H = S·A·I, with the state's whole spin S, and include the sign of the isotope's magnetic moment. The isotropic part a is the contact term. The axial part b is half of the dipolar principal value of largest size, so an axial tensor has a + 2b along its axis and a − b across it. At g = 2, 28.0 MHz splits a line by 1 mT. Vzz is the electric field gradient's principal value of largest size, and η is |Vxx − Vyy|/|Vzz|. In the methods other than HSE06, b and Vzz are from the principal values whose axes lie nearest to HSE06's. An atom's spin is the net spin, in electrons, of all the space that is nearer to it than to any other atom, so a vacancy's is shared among its neighbours. The parts by angular momentum are those within its PAW sphere, which misses much of a diffuse orbital and can take in some of a neighbour's. Places are in Å from the defect's middle. They and the axes are in the Cartesian frame of the primitive cell below. A small v is a vacancy.", "notes": ["The quadrupole coupling of Al may be somewhat too small, through its PAW file."], "structure_in_HSE06": {"in_words": "One Se lies on a 4-fold site of N, with 4 Al at 2.28 to 2.36 Å.", "atoms_as_element_x_y_z_spin": ["Se 0.00 0.00 0.00 0.00", "Al 0.08 -2.16 0.73 0.00", "Al 1.91 1.00 0.74 0.00", "Al 0.08 -0.05 -2.33 0.00", "Al -1.92 1.11 0.80 0.29"]}, "spin_on_all_atoms_by_element": {"HSE06": {"Al": 0.64, "N": 0.36, "Se": 0.0}, "DD-PBE0": {"Al": 0.64, "N": 0.36, "Se": 0.0}, "r²SCAN": {"Al": 0.63, "N": 0.37, "Se": 0.0}, "PBEsol": {"Al": 0.62, "N": 0.38, "Se": 0.0}, "PBEsol on the mesh": {"Al": 0.63, "N": 0.37, "Se": 0.0}}, "isotopes": {"⁷⁷Se": {"I": "1/2", "γ/2π_MHz/T": 8.157, "natural_abundance_percent": 7.63, "tests_on_radicals": {"with s-like spin": {"all_electron_a_in_HSE06_MHz": 1098, "VASP's_error_percent": {"HSE06": 2, "r²SCAN": -3, "PBEsol": 5}}, "with pure p spin": {"all_electron_a_in_HSE06_MHz": -26.3, "VASP's_error_percent": {"HSE06": 36, "r²SCAN": 220, "PBEsol": -86}}, "VASP's_error_in_b_in_HSE06_percent": 2}}, "²⁷Al": {"I": "5/2", "γ/2π_MHz/T": 11.103, "Q_barn": 0.1466, "natural_abundance_percent": 100.0, "tests_on_radicals": {"with s-like spin": {"all_electron_a_in_HSE06_MHz": 640, "VASP's_error_percent": {"HSE06": -1, "r²SCAN": -5, "PBEsol": 0}}, "with pure p spin": {"all_electron_a_in_HSE06_MHz": -118, "VASP's_error_percent": {"HSE06": 4, "r²SCAN": 11, "PBEsol": -4}}, "VASP's_error_in_b_in_HSE06_percent": 0}}, "¹⁴N": {"I": "1", "γ/2π_MHz/T": 3.078, "Q_barn": 0.02044, "natural_abundance_percent": 99.632, "tests_on_radicals": {"with s-like spin": {"all_electron_a_in_HSE06_MHz": 127, "VASP's_error_percent": {"HSE06": 2, "r²SCAN": 13, "PBEsol": 5}}, "with pure p spin": {"all_electron_a_in_HSE06_MHz": 26.2, "VASP's_error_percent": {"HSE06": 6, "r²SCAN": 67, "PBEsol": 22}}, "VASP's_error_in_b_in_HSE06_percent": 3}}}, "about_the_shells": "No symmetry was imposed on the runs. The approximate point group has those of the crystal's operations that keep the nearby atoms within 0.07 Å (0.2 Å in a flexible network, if its bonds match), and the main spins and their couplings within 15%, in HSE06 or on a mesh if one was run. Spins and tensors are averaged over it, since the supercell and its k-point often have less symmetry than the defect. Where they split like nuclei by more than that, the group found is too low. A shell is the nuclei of one element that lie about as far from the defect's middle and whose principal values match within about 5% of the largest, by symmetry or by chance. Its values are their mean, and its place, neighbours and axis are those of one of them. Only the defect's own atoms, those with the most spin and the most strongly coupled are given, and none that lies nearly as close to the defect's image in the next cell. The values are for one frozen structure, whose spin can be gathered on fewer atoms than ESR finds. A real centre that hops or tunnels between like distortions shows their average, and one on another of the host's sites may differ.", "approximate_point_group": "Cs", "shells": [{"nucleus": "⁷⁷Se", "count": 1, "role": "the defect's own", "place_Å": "0.00 0.00 0.00", "from_the_nearest_atom_with_the_most_spin_Å": 2.36, "neighbours": "4 Al at 2.28 to 2.36 Å", "spin_on_each_atom": {"HSE06": 0.0, "DD-PBE0": 0.0, "r²SCAN": 0.0, "PBEsol": 0.001, "PBEsol on the mesh": 0.001}, "isotropic_a_MHz": {"HSE06": -3.77, "DD-PBE0": -3.78, "r²SCAN": -5.1, "PBEsol": -3.26, "PBEsol on the mesh": -1.52}, "axial_b_MHz": {"HSE06": 0.31, "DD-PBE0": 0.31, "r²SCAN": 0.26, "PBEsol": 0.4, "PBEsol on the mesh": 0.31}, "principal_values_in_HSE06_MHz": [-4.13, -4.04, -3.14], "axis_of_b_in_HSE06": "-0.48 0.28 0.83"}, {"nucleus": "²⁷Al", "count": 1, "role": "the one with the most spin in HSE06", "caution": "Some of these results are doubtful; see the notes after them.", "place_Å": "-1.92 1.11 0.80", "neighbours": "3 N at 1.88 to 1.89 Å, 1 Se at 2.36 Å and 2 Al at 2.62 to 2.64 Å", "spin_on_each_atom": {"HSE06": 0.291, "DD-PBE0": 0.29, "r²SCAN": 0.285, "PBEsol": 0.235, "PBEsol on the mesh": 0.269}, "spin_in_its_sphere_in_HSE06": {"s": 0.029, "p": 0.069, "d": 0.024}, "isotropic_a_MHz": {"HSE06": 261, "DD-PBE0": 262, "r²SCAN": 262, "PBEsol": 227, "PBEsol on the mesh": 254}, "axial_b_MHz": {"HSE06": 30.3, "DD-PBE0": 30.3, "r²SCAN": 29.7, "PBEsol": 24.1, "PBEsol on the mesh": 28.2}, "principal_values_in_HSE06_MHz": [322, 231, 231], "axis_of_b_in_HSE06": "0.82 -0.48 -0.31", "quadrupole_coupling_eQVzz/h_MHz": {"HSE06": 3.73, "DD-PBE0": 3.73, "r²SCAN": 3.46, "PBEsol": 5.54, "PBEsol on the mesh": 3.67}, "η_in_HSE06": 0.8, "notes_on_the_results": {"caution": ["Between the one k-point and the mesh, PBEsol differs by over a third in this shell's quadrupole coupling, so every method is rough there."]}}, {"nucleus": "²⁷Al", "count": 1, "place_Å": "0.09 -0.05 3.11", "from_the_nearest_atom_with_the_most_spin_Å": 3.27, "neighbours": "4 N at 1.88 to 1.92 Å", "spin_on_each_atom": {"HSE06": 0.011, "DD-PBE0": 0.011, "r²SCAN": 0.012, "PBEsol": 0.013, "PBEsol on the mesh": 0.011}, "spin_in_its_sphere_in_HSE06": {"s": 0.005, "p": 0.003}, "isotropic_a_MHz": {"PBEsol": 57.8, "PBEsol on the mesh": 42.7}, "axial_b_MHz": {"HSE06": 1.39, "DD-PBE0": 1.4, "r²SCAN": 1.37, "PBEsol": 0.98, "PBEsol on the mesh": 1.4}, "principal_values_in_HSE06_MHz": [48.2, 44.1, 44.0], "axis_of_b_in_HSE06": "0.86 -0.50 0.10", "quadrupole_coupling_eQVzz/h_MHz": {"HSE06": -2.72, "DD-PBE0": -2.72, "r²SCAN": -2.59, "PBEsol": -2.24, "PBEsol on the mesh": -2.53}, "η_in_HSE06": 0.48}, {"nucleus": "²⁷Al", "count": 2, "place_Å": "-3.02 5.35 3.13", "from_the_nearest_atom_with_the_most_spin_Å": 4.96, "neighbours": "4 N at 1.86 to 1.90 Å", "spin_on_each_atom": {"HSE06": 0.011, "DD-PBE0": 0.011, "r²SCAN": 0.011, "PBEsol": 0.012, "PBEsol on the mesh": 0.011}, "spin_in_its_sphere_in_HSE06": {"s": 0.004, "p": 0.003, "d": 0.001}, "isotropic_a_MHz": {"HSE06": 39.7, "DD-PBE0": 39.9, "r²SCAN": 41.6, "PBEsol": 47.4, "PBEsol on the mesh": 38.8}, "axial_b_MHz": {"HSE06": 1.53, "DD-PBE0": 1.53, "r²SCAN": 1.53, "PBEsol": 1.16, "PBEsol on the mesh": 1.54}, "principal_values_in_HSE06_MHz": [42.8, 38.2, 38.1], "axis_of_b_in_HSE06": "0.07 0.99 0.08", "quadrupole_coupling_eQVzz/h_MHz": {"HSE06": 2.33, "DD-PBE0": 2.33, "r²SCAN": 2.25, "PBEsol": 2.08, "PBEsol on the mesh": 2.2}, "η_in_HSE06": 0.97}, {"nucleus": "¹⁴N", "count": 2, "place_Å": "-3.09 -0.11 -0.03", "from_the_nearest_atom_with_the_most_spin_Å": 1.88, "neighbours": "4 Al at 1.86 to 1.90 Å", "spin_on_each_atom": {"HSE06": 0.057, "DD-PBE0": 0.057, "r²SCAN": 0.057, "PBEsol": 0.05, "PBEsol on the mesh": 0.055}, "spin_in_its_sphere_in_HSE06": {"s": 0.011, "p": 0.027}, "isotropic_a_MHz": {"HSE06": 36.0, "DD-PBE0": 36.0, "r²SCAN": 37.4, "PBEsol": 34.8, "PBEsol on the mesh": 32.4}, "core's_part_of_a_in_HSE06_MHz": -1.41, "axial_b_MHz": {"HSE06": 2.2, "DD-PBE0": 2.2, "r²SCAN": 2.21, "PBEsol": 1.75, "PBEsol on the mesh": 2.09}, "principal_values_in_HSE06_MHz": [40.4, 33.9, 33.7], "axis_of_b_in_HSE06": "0.06 0.83 0.56", "quadrupole_coupling_eQVzz/h_MHz": {"HSE06": -0.59, "DD-PBE0": -0.59, "r²SCAN": -0.61, "PBEsol": -0.65, "PBEsol on the mesh": -0.54}, "η_in_HSE06": 0.06}, {"nucleus": "¹⁴N", "count": 1, "place_Å": "-4.64 2.68 -0.02", "from_the_nearest_atom_with_the_most_spin_Å": 3.25, "neighbours": "4 Al at 1.85 to 1.90 Å", "spin_on_each_atom": {"HSE06": 0.059, "DD-PBE0": 0.059, "r²SCAN": 0.06, "PBEsol": 0.052, "PBEsol on the mesh": 0.058}, "spin_in_its_sphere_in_HSE06": {"s": 0.01, "p": 0.026}, "isotropic_a_MHz": {"HSE06": 32.0, "DD-PBE0": 32.0, "r²SCAN": 33.9, "PBEsol": 32.1, "PBEsol on the mesh": 27.0}, "core's_part_of_a_in_HSE06_MHz": -1.41, "axial_b_MHz": {"HSE06": 2.1, "DD-PBE0": 2.1, "r²SCAN": 2.18, "PBEsol": 1.68, "PBEsol on the mesh": 2.1}, "principal_values_in_HSE06_MHz": [36.1, 29.9, 29.8], "axis_of_b_in_HSE06": "0.75 -0.43 0.50", "quadrupole_coupling_eQVzz/h_MHz": {"HSE06": -0.24, "DD-PBE0": -0.23, "r²SCAN": -0.22, "PBEsol": -0.09, "PBEsol on the mesh": -0.19}, "η_in_HSE06": 0.45}, {"nucleus": "²⁷Al", "count": 2, "place_Å": "-3.06 3.49 0.65", "from_the_nearest_atom_with_the_most_spin_Å": 2.64, "neighbours": "4 N at 1.90 to 1.92 Å and 1 Al at 2.64 Å", "spin_on_each_atom": {"HSE06": 0.112, "DD-PBE0": 0.112, "r²SCAN": 0.107, "PBEsol": 0.091, "PBEsol on the mesh": 0.107}, "spin_in_its_sphere_in_HSE06": {"s": 0.002, "p": 0.016, "d": 0.015}, "isotropic_a_MHz": {"HSE06": 10.3, "DD-PBE0": 11.0, "r²SCAN": 11.0, "PBEsol": 19.4, "PBEsol on the mesh": 17.7}, "axial_b_MHz": {"HSE06": 9.16, "DD-PBE0": 9.17, "r²SCAN": 8.94, "PBEsol": 7.38, "PBEsol on the mesh": 8.97}, "principal_values_in_HSE06_MHz": [28.6, 1.17, 1.06], "axis_of_b_in_HSE06": "-0.05 0.95 -0.31", "quadrupole_coupling_eQVzz/h_MHz": {"HSE06": 2.23, "DD-PBE0": 2.24, "r²SCAN": 2.25, "PBEsol": 2.05, "PBEsol on the mesh": 2.25}, "η_in_HSE06": 0.23}, {"nucleus": "¹⁴N", "count": 1, "place_Å": "-1.48 0.86 2.63", "from_the_nearest_atom_with_the_most_spin_Å": 1.89, "neighbours": "4 Al at 1.88 to 1.89 Å", "spin_on_each_atom": {"HSE06": 0.036, "DD-PBE0": 0.036, "r²SCAN": 0.036, "PBEsol": 0.032, "PBEsol on the mesh": 0.036}, "spin_in_its_sphere_in_HSE06": {"s": 0.008, "p": 0.014}, "isotropic_a_MHz": {"HSE06": 24.9, "DD-PBE0": 25.0, "r²SCAN": 25.7, "PBEsol": 26.7, "PBEsol on the mesh": 22.9}, "core's_part_of_a_in_HSE06_MHz": -0.62, "axial_b_MHz": {"HSE06": 1.27, "DD-PBE0": 1.27, "r²SCAN": 1.3, "PBEsol": 0.98, "PBEsol on the mesh": 1.25}, "principal_values_in_HSE06_MHz": [27.5, 23.7, 23.6], "axis_of_b_in_HSE06": "0.59 -0.34 0.73", "quadrupole_coupling_eQVzz/h_MHz": {"HSE06": -0.46, "DD-PBE0": -0.46, "r²SCAN": -0.47, "PBEsol": -0.48, "PBEsol on the mesh": -0.44}, "η_in_HSE06": 0.16}], "agreement_between_methods": {"about": "Each is against HSE06. The overlap is 1 − Σ|s − s′|/Σ(|s| + |s′|) over all atoms, and is 1 where their spins are the same. The counts and the mean are over the shells above that have a principal value of 5 MHz or more in HSE06, and the mean is of the changes' sizes, in the principal value whose axis lies nearest to that of HSE06's largest. DD-PBE0 has nearly HSE06's share of exact exchange in this host, so their agreement is little test.", "DD-PBE0": {"overlap_of_the_atoms'_spins": 1.0, "shells_with_the_same_sign_of_a": "7 of 7", "same_strongest_shell": true, "mean_change_in_the_largest_principal_value_percent": 1}, "r²SCAN": {"overlap_of_the_atoms'_spins": 0.98, "shells_with_the_same_sign_of_a": "7 of 7", "same_strongest_shell": true, "mean_change_in_the_largest_principal_value_percent": 3}, "PBEsol": {"overlap_of_the_atoms'_spins": 0.87, "shells_with_the_same_sign_of_a": "7 of 7", "same_strongest_shell": true, "mean_change_in_the_largest_principal_value_percent": 12}}, "host_crystal": {"space_group": "P6_3mc", "primitive_cell_Å": ["3.1071 0.0000 0.0000", "-1.5536 2.6908 0.0000", "0.0000 0.0000 4.9789"], "supercell_matrix": [[-4, 0, 0], [1, -2, 2], [2, 5, 0]], "nearest_image_Å": 12.4}, "run_times": ["a rough start in PBEsol or PBEsol+U, an HSE06 relaxation, and the couplings in HSE06 and then in the three other methods, and in PBEsol on a mesh, in VASP (160 atoms): 3,346 s on 16 vCPUs (AMD EPYC)."]}